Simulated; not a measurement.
{"formula": "NaPrSe2", "space_group": "R-3m", "property": "band gap under pressure", "method": {"name": "r²SCAN+rVV10, from cells of slightly less and more volume with the shape and atoms relaxed, at 0 K", "program": "our DFT code", "known_error": "In our tests of r²SCAN on nine mostly stiff crystals without moments, the gap's dE/d ln V was on average 1.0 eV from the measured one and its dE/dP 7 meV per GPa, though a soft crystal's error per GPa can be many times that; none of those tests used our PAW files with 4f in the core."}, "notes": ["With 4f held in the core, the band edges are those of the other electrons, and the real crystal may have a 4f level between them.", "The remaining notes are on the crystal's structure and ground state.", "Pr is calculated as trivalent, with its 4f electrons held in the core, so their moment and levels are left out. Its PAW file is pslibrary's, regenerated with an added f projector that was set by agreement with VASP.", "The gap in r²SCAN+rVV10 is usually too narrow, but the 4f levels that are left out, above all Pr's and Tb's, can really lie inside a wide gap, and make the real one narrower still."], "caution": "Some of these results are doubtful; see the notes after them.", "values": {"gap_slope_with_pressure_meV_per_GPa": null, "gap_slope_with_log_volume_eV": null, "least_direct_gap_slope_with_log_volume_eV": 2.13, "hydrostatic_bulk_modulus_GPa": 38.8}, "structure": {"cell": {"a": 4.282, "c": 20.653}, "sites": [["Na", "3a", 0, 0, 0], ["Pr", "3b", 0, 0, 0.5], ["Se", "6c", 0, 0, 0.2474]], "relaxed_in": "r²SCAN+rVV10", "starting_structure": "a calculated one from the Materials Project"}, "ground_state": {"method": "r²SCAN+rVV10", "program": "our DFT code", "energy_above_hull_meV_per_atom": 0, "band_gap_eV": 2.05, "magnetic_order_without_4f_moments": "none"}, "notes_on_the_results": {"notes": ["With 2% less and more volume (steps of 0.02 in ln V), and the shape and atoms relaxed, the pressure changes by +0.81 and −0.74 GPa, which is a bulk modulus of 38.8 GPa. Each 1% of volume changes a by 0.24% and c by 0.52%.", "The r²SCAN+rVV10 gap changes by −73 meV when squeezed and by +60 meV when stretched. Those make no single slope, as the top of the valence bands moves to another k-point when stretched. The squeezed side alone gives a dE/d ln V of 3.65 eV and the stretched side 2.98, and neither counts as a result.", "The least direct gap changes by −44 meV when squeezed and by +41 meV when stretched, so its dE/d ln V is 2.13 eV and its dE/dP is −55.0 meV per GPa."]}, "run_times": {"this_property": ["Our DFT code, r²SCAN+rVV10 relaxation in a fixed cell, 5 runs (4 atoms, 392 k-points): from 9 s to 14 s (both of those: 2 steps) on 4 vCPUs (AMD EPYC), summing to 57 s.", "Our DFT code, r²SCAN+rVV10 single point with band energies, 3 runs (4 atoms, 108 k-points): from 6 s (bands at 40 k-points) to 8 s (bands at 39 k-points) on 4 vCPUs (AMD EPYC), summing to 21 s.", "Together these used 5.2 vCPU-minutes."]}}